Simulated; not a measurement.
{"material": "amorphous Hf₆₁La₂₃Si₁₆ oxide", "family": "amorphous high-κ oxides", "design": {"base": "Hf", "second": "Si", "second_percent": 16, "third": "La", "third_percent": 23, "fourth": null, "fourth_percent": 0, "nitrogen": 0}, "nominal_atomic_percent": {"Hf": 21.14, "La": 7.97, "O": 65.34, "Si": 5.55}, "method": "The learned potential PET-MAD-S 1.6 cooled 6 melts of about 100 atoms (starting temperature 4100 to 4500 K) at 91 to 99 K/ps, with its pressure corrected to DFT's, to 45% of their starting temperature, and then to 300 K in a few ps. r²SCAN+rVV10 then relaxed each glass's atoms and volume at 0 K. Springs kept the hot anions from pairing. So fast a quench leaves more disorder than a real glass has, and the composition may really crystallise or unmix. VASP then calculated the cells in r²SCAN+rVV10 at one k-point, without spin. A cell counts as relaxed if no force is over 0.15 eV/Å. A learned potential proposes how the ions follow a strain or a field, and directions in which it slides are pinned. That can leave one cell's modulus a fifth too high. The moduli are Voigt's averages, an upper bound. Neighbours are counted within 1.32 times the cation's usual distance to its three nearest anions, and their means are over the cations. The mean bond length averages each kind of bond's median. The formation energy is from the elements' crystals and molecules, whose runs had their own cutoff and k-meshes, with no correction. The electrons' responses are plain r²SCAN's. The spectrum is of independent electrons on a finer mesh, with the empty bands raised by HSE06's shift. Tauc's line is fitted where α is 30,000 to 200,000 per cm, and no gap is given where it ends well below the cells' lowest transitions. The index is at 633 nm, from ε∞ in a finite field, with that spectrum's dispersion.", "check_against_measurements": {"summary": "Against measurements on dense films and bulk glasses of oxides and oxynitrides, this method's mean error, and its root-mean-square error in a change, were: density 1% low and 5% (45 cases); Young's modulus 18% low and 21% (29 cases); index 1% high and 3% (34 cases); dielectric constant κ 3% low and 37% (76 cases); Tauc gap 13% low and 23% (31 cases, and 1 with no value). Over amorphous materials of all sorts, they were 1% high and 2% for 50 bond lengths, and 1% high and 13% for 53 coordination numbers. No formation energy or thermal conductivity was compared.", "properties": {"density": {"bar": "met", "least_change_taken_as_resolved": "12%"}, "Young's modulus": {"bar": "missed, with an error in a change of 21% (23% among films), against a bar of 11% and 64% for predicting no change", "least_change_taken_as_resolved": "26%"}, "refractive index": {"bar": "missed, with an error in a change of 4.1% among films, against a bar of 3.5% and 19% for predicting no change", "least_change_taken_as_resolved": "7%"}, "dielectric constant κ": {"bar": "missed, with an error in a change of 37% (45% among films), against a bar of 15% and 90% for predicting no change", "least_change_taken_as_resolved": "57%"}, "Tauc gap": {"bar": "missed, with an error in a change of 23%, against a bar of 9% and 39% for predicting no change", "least_change_taken_as_resolved": "26%"}, "mean bond length": {"bar": "missed, with an error in a change of 2.7% among films, against a bar of 2% and 22% for predicting no change", "least_change_taken_as_resolved": "4%"}, "mean coordination number": {"bar": "missed, with an error in a change of 13% (15% among films), against a bar of 10% and 69% for predicting no change", "least_change_taken_as_resolved": "17%"}}}, "density_g_per_cm3": {"mean": 7.541, "standard_error": 0.046, "cells": 6}, "youngs_modulus_gpa": {"mean": 112.877, "standard_error": 4.761, "cells": 6}, "refractive_index": {"mean": 1.987, "standard_error": 0.008, "cells": 4}, "static_dielectric_constant": {"mean": 17.265, "standard_error": 0.367, "cells": 4}, "tauc_gap_ev": {"mean": 5.7, "standard_error": 0.077, "cells": 4}, "mean_coordination": {"mean": 6.106, "standard_error": 0.05, "cells": 6}, "mean_bond_length_angstrom": {"mean": 2.164, "standard_error": 0.003, "cells": 6}, "formation_energy_ev_per_atom": {"mean": -3.634, "standard_error": 0.004, "cells": 6}, "reuss_lower_bound_on_youngs_modulus_gpa": 95.021, "neighbours": {"Hf": {"O": {"number": 6.157, "median_distance_angstrom": 2.092}}, "La": {"O": {"number": 7.417, "median_distance_angstrom": 2.52}}, "O": {"Hf": {"number": 1.995, "median_distance_angstrom": 2.092}, "La": {"number": 0.908, "median_distance_angstrom": 2.52}, "Si": {"number": 0.337, "median_distance_angstrom": 1.63}}, "Si": {"O": {"number": 4.0, "median_distance_angstrom": 1.63}}}, "spectrum": {"note": "Near and below the gap it includes the defect states that so fast a quench leaves.", "photon_energy_ev": [4.7, 5.2, 5.7, 6.2, 6.7, 7.2, 7.7, 8.2, 8.7], "epsilon_2": [0.0, 0.0, 0.049, 0.343, 1.271, 2.709, 3.832, 4.486, 4.65]}, "notes_on_the_results": {"remarks": ["HSE06's highest filled and lowest empty levels at Γ, which may be a defect's, lie 5.27, 5.86, 5.56, 5.27 eV apart in the cells. It puts the six levels on each side of the gap 1.17 eV further apart, on average, than r²SCAN does.", "Tauc's line is fitted to the cells' mean r²SCAN spectrum of independent electrons, raised by that much, where α is 30,000 to 200,000 cm⁻¹. α first reaches 10,000 cm⁻¹ at 5.85 eV and 100,000 cm⁻¹ at 6.50 eV.", "The cells' own indices are 1.993, 1.979, 1.971, 2.006, and those cells' mean density is 7.536 g/cm³."]}, "run_times": ["melt and quench on the learned potential PET-MAD-S 1.6 (with VASP's single points, to correct its pressure), 6 runs (98 to 101 atoms): 7,805 to 11,531 s each on 4 vCPUs (AMD EPYC).", "r²SCAN+rVV10 relaxation in VASP, 6 runs (98 to 101 atoms): 400 to 1,112 s each on 16 vCPUs (AMD EPYC, Intel Xeon).", "r²SCAN response to a field in VASP, 4 runs (98 to 101 atoms): 1,724 to 3,874 s each on 16 vCPUs (AMD EPYC, Intel Xeon).", "r²SCAN+rVV10 force constants in VASP, 4 runs (98 to 101 atoms): 1,239 to 2,567 s each on 16 vCPUs (AMD EPYC, Intel Xeon).", "r²SCAN+rVV10 elastic constants in VASP, 6 runs (98 to 101 atoms): 1,109 to 2,862 s each on 16 vCPUs (AMD EPYC, Intel Xeon).", "HSE06 levels in VASP, 4 runs (98 to 101 atoms): 361 to 648 s each on 16 vCPUs (AMD EPYC).", "r²SCAN optical spectrum in VASP, 4 runs (98 to 101 atoms): 845 to 1,462 s each on 16 vCPUs (AMD EPYC, Intel Xeon)."]}